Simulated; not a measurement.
{"formula": "Rb2MnCl5", "space_group": "I4mm", "property": "effective masses", "method": {"name": "r²SCAN+U+rVV10 without spin–orbit coupling or phonons, as the bare bands' conductivity masses, averaged over each edge's carriers at 300 K", "program": "The DFT code and BoltzTraP2 26.3.1"}, "notes": ["A carrier's mass is the harmonic mean over directions.", "The distance to the next band is the least at one k-point, among the states within 0.1 eV of the edge.", "A density-of-states mass is that of one band with both spins which would hold as many carriers.", "The moments are held in their order, which a real crystal may have lost at 300 K. Another order, even of nearly the same energy, can halve or double a heavy mass.", "Values are capped at 50 mₑ. A heavier mass is only rough, and the interpolation's noise can make it far too light.", "These masses can depend strongly on the U, and with the same U two codes differed by a quarter in one of our tests. Real carriers in such a crystal may hop as small polarons, which are left out.", "Coordinates of k are in the reciprocal axes of the conventional cell.", "The remaining notes are on the crystal's structure and ground state.", "In our tests on five chlorides and bromides, the gap in r²SCAN with a U was up to 1.5 eV too narrow.", "r²SCAN+U+rVV10 can choose the wrong magnetic order, or give one to a crystal that really has none."], "caution": "Some of these results are doubtful; see the notes after them.", "structure": {"cell": {"a": 7.118, "c": 9.364}, "sites": [["Rb", "4b", 0, 0.5, 0], ["Mn", "2a", 0, 0, 0.2184], ["Cl", "2a", 0, 0, 0.9679], ["Cl", "8c", 0.226, 0.226, 0.2554]], "relaxed_in": "r²SCAN+U+rVV10 (U = 1.7 eV on Mn)", "starting_structure": "a calculated one from the Alexandria database"}, "values": {"electron_mass_mₑ": 3.7, "electron_masses_by_direction_mₑ": {"in the ab plane": 2.5, "along c": "over 50"}, "electron_density_of_states_mass_mₑ": 4.0, "effective_density_of_conduction_states_at_300_K_per_cm3": 2e+20, "conduction_bottom_at": "zone-boundary point k = (0.5, 0.5, 0.5)", "distance_to_the_next_conduction_band_of_its_spin_eV": 4.17, "distance_to_the_conduction_bottom_of_the_other_spin_eV": 2.42, "hole_mass_mₑ": 2.1, "hole_masses_by_direction_mₑ": {"in the ab plane": 3.0, "along c": 1.3}, "hole_density_of_states_mass_mₑ": 1.4, "effective_density_of_valence_states_at_300_K_per_cm3": 4.3e+19, "valence_top_at": "Γ", "distance_to_the_next_valence_band_of_its_spin_eV": 0.5, "distance_to_the_valence_top_of_the_other_spin_eV": 0.64}, "ground_state": {"method": "r²SCAN+U+rVV10", "program": "dft", "energy_above_hull_meV_per_atom": 34, "magnetic_order": "ferromagnetic"}, "notes_on_the_results": {"notes": ["Electrons, whose edge lies at the zone-boundary point k = (0.5, 0.5, 0.5): 2.52 mₑ in the ab plane and 110 along c, with a harmonic mean of 3.74. Their density-of-states mass, that of one band with both spins which would hold as many carriers as all their valleys do, is 4.05 mₑ. At the edge's own wavevector, the next band of its spin lies 5.05 eV higher. Among the states within 0.1 eV of the edge, that vertical distance falls to about 4.17 eV. The other spin's edge lies about 2.42 eV higher.", "The gap of these bands, 0.86 eV, is well under HSE06's, 1.88, but HSE06 can overstate the gaps of such compounds, so either may be the nearer."], "on_the_method": {"known_error": "We have no test on magnets or on bands as narrow as its electrons', whose masses depend strongly on the functional and the U, and whose real carriers often hop as small polarons."}}, "run_times": {"this_property": ["r²SCAN+U+rVV10 single point with band energies, 5 runs (8 atoms, 256 k-points, spin-polarised): from 30 s (bands at 30 k-points) to 58 s (bands at 320 k-points) on 16 vCPUs (Intel Xeon), summing to 3.6 min.", "BoltzTraP2, band interpolation and Boltzmann transport (8 atoms, 2 bands, 305 irreducible k-points): 4 s on 4 vCPUs (AMD EPYC).", "Together these used 59 vCPU-minutes."]}}